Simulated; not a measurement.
{"formula": "Tm(SeO3)Cl", "space_group": "Pnma", "property": "surface energy and band edges", "of": {"face": "(0 0 1)", "termination": "Cl, with O at 0.08 Å beneath it as cut"}, "method": {"name": "r²SCAN on a slab, with HSE06 for the band edges that are marked so", "program": "our DFT code", "known_error": "In our tests on ten faces, ionisation energies were on average 0.4 eV off in HSE06 and 0.8 in r²SCAN, and up to 1.1 and 1.7 too low (MgO), and seven faces' affinities 0.3 and 0.4 eV off on average, and up to 0.9 and 1.2; the surface energy is untested."}, "notes": ["The band edges are the crystal's own, and leave out the face's states in the gap.", "The cut breaks 4.1 Se–O (1.67 Å) and 4.1 Tm–Cl (2.68 Å) bonds per nm², for the two new faces together.", "The band edges leave out the 4f levels of Tm, which may really lie in the gap and set the ionisation energy or the affinity.", "The slab is bare and stoichiometric. A learned potential (PET-OMat) chose its cut and starting positions, from which r²SCAN relaxed it, with its middle held. A reconstruction may have been missed.", "The remaining notes are on the crystal's structure and ground state.", "Tm is calculated as trivalent, with its 4f electrons held in the core, so their moment and levels are left out. Its PAW file is pslibrary's, regenerated with an added f projector that was set by agreement with VASP.", "Tm's empty 4f level may really lie below the conduction band, and narrow the gap.", "The gap in r²SCAN is usually too narrow, unless a real 4f level lies inside it."], "caution": "Some of these results are doubtful; see the notes after them.", "values": {"surface_energy_J_per_m2": 0.8, "ionisation_energy_eV": 7.91, "electron_affinity_eV": 2.93, "ionisation_energy_hse06_eV": 8.51, "electron_affinity_hse06_eV": 2.5, "gap_at_face_eV": 4.13, "filled_surface_states_above_valence_top_eV": 0.85, "tensile_surface_stress_averaged_over_directions_N_per_m": 0.7, "outer_atoms_move_out_from_slab_middle_A": {"Cl": 0.39}}, "structure": {"cell": {"a": 7.228, "b": 6.831, "c": 8.676}, "sites": [["Tm", "4c", 0.1002, 0.25, 0.0386], ["Se", "4c", 0.2103, 0.25, 0.6335], ["Cl", "4c", 0.4317, 0.25, 0.1861], ["O", "4c", 0.2496, 0.25, 0.8234], ["O", "8d", 0.1391, 0.5715, 0.0694]], "relaxed_in": "r²SCAN", "starting_structure": "a calculated one from the Materials Project", "slab": {"atoms": 72, "thickness_A": 26.0, "surface_cell": {"a": 6.83, "b": 7.23, "gamma": 90.0}}}, "ground_state": {"method": "r²SCAN", "program": "our DFT code", "energy_above_hull_meV_per_atom": 0, "magnetic_order_without_4f_moments": "none"}, "notes_on_the_results": {"notes": ["Relaxing forms new Se–O bonds of 1.61 Å in place of severed ones.", "It moves O atoms by up to 2.3 Å, so the values are of a face that has rearranged, and may no longer end as it was cut."]}, "run_times": {"this_property": ["The learned potential PET-OMat, first guess at the structure, which DFT may not use (24 atoms): 11 s on 4 vCPUs (AMD EPYC).", "The learned potential PET-OMat, screening and relaxations of candidate slabs, 3 runs (at most 128 atoms): from 2.8 min (1 face) to 12 min (12 faces) on 16 vCPUs (AMD EPYC), summing to 18 min.", "Our DFT code, r²SCAN relaxation in a fixed cell, 6 runs (cell with vacuum): from 20 s (48 atoms, 6 k-points, 6 steps) to 64 s (72 atoms, 6 k-points, 7 steps) on 16 vCPUs, summing to 4.3 min.", "Our DFT code, r²SCAN single point, 7 runs (cell with vacuum): from 14 s (48 atoms, 4 k-points) to 31 s (72 atoms, 6 k-points) on 16 vCPUs, summing to 2.4 min.", "Our DFT code, r²SCAN single point, 5 runs: from 11 s (24 atoms, 3×3×3 k-mesh) to 31 s (48 atoms, 4 k-points, cell with vacuum) on 4 vCPUs (AMD EPYC), summing to 98 s.", "Our DFT code, r²SCAN single point with band energies, 3 runs (72 atoms, cell with vacuum): from 50 s to 64 s (both of those: 9 k-points, bands at 16 k-points) on 16 vCPUs, summing to 2.8 min.", "Our DFT code, r²SCAN single point with band energies (24 atoms, 3×3×3 k-mesh, bands at 1 k-point): 13 s on 4 vCPUs (AMD EPYC).", "Our DFT code, HSE06 single point with band energies (24 atoms, 3×3×3 k-mesh, bands at 3 k-points): 3.1 min on 16 vCPUs (AMD EPYC).", "Our DFT code, HSE06 single point, 3 runs (48 atoms, 4 k-points, cell with vacuum): 11 min to 1.9 h each on 16 vCPUs (Intel Xeon), summing to 2.5 h.", "Together these used 49 vCPU-hours.", "These runs were for 3 cuts of its faces together."]}}